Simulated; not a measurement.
{"formula": "Ta4Mo3Mn", "space_group": "P4/mmm", "property": "orbital make-up of the electronic states", "method": {"name": "r²SCAN, with Löwdin's projections of the states", "program": "our DFT code", "known_error": "In our tests on 61 crystals, our DFT code and VASP agreed within 0.05 eV on a centre and 1 point on a share nine times in ten, but another choice of orbitals often changes a share by 10 to 60% of itself, and typically moves a centre by 0.1 eV, or by 0.3 for an early metal's d and 0.7 for a metal's p."}, "notes": ["Our DFT code projects the states on free atoms' orbitals, made orthogonal by Löwdin's method, and our own script averages over energy, so counts and shares are approximate.", "A shell's centre is the mean energy of the middle 80% of its filled states, over all its element's atoms, and its marks are the means around their 10% and 90% points. Its count includes its share of the bonds, so a formally empty shell has one too.", "Energies are from the Fermi level, and states are counted down to −12 eV, or −17 for Ta 5d and Mo 4d. A shell may have gaps between its marks, so its centre is a mean and needn't be a level. Weight in a distant band can pull a mark far out, and the centre too.", "Densities of states are of both spins, and are converged to about 5%, except beside narrow peaks and in dips. Those at the Fermi level are averaged over about 0.1 eV, so beside a steep edge they take in its tail.", "The rest of the states lies in shells that aren't named, such as most elements' outer s, or in no orbital, as between the atoms. Most metals' empty p shells aren't projected on, so their neighbours' counts and shares take in part of that weight.", "These states are calculated without spin–orbit coupling, which would split Ta 5d."], "values": {"filled_shells": {"Ta 5d": {"electrons_per_atom": 3.9, "centre_eV": -2.24, "lower_mark_eV": -4.1, "upper_mark_eV": -0.6}, "Mo 4d": {"electrons_per_atom": 5.3, "centre_eV": -2.09, "lower_mark_eV": -4.1, "upper_mark_eV": -0.6}, "Mn 3d": {"electrons_per_atom": 5.9, "centre_eV": -1.62, "lower_mark_eV": -3.3, "upper_mark_eV": -0.6}}, "states_at_the_fermi_level_per_eV_per_atom": 0.55, "mean_states_per_eV_per_atom_in_ranges_from_the_fermi_level": {"−1.5 to 0 eV": 1.27, "−0.3 to 0 eV": 0.65, "0 to 0.3 eV": 0.47, "0 to 1.5 eV": 0.55}, "shares_at_the_fermi_level_percent": {"Mo 4d": 41, "Ta 5d": 28, "Mn 3d": 13, "the rest": 18}, "states_at_the_fermi_level_per_eV_per_atom_of_its_element": {"Ta 5d": 0.31, "Mo 4d": 0.6, "Mn 3d": 0.58}}, "structure": {"cell": {"a": 3.175, "c": 12.737}, "sites": [["Ta", "2g", 0, 0, 0.1281], ["Ta", "2g", 0, 0, 0.3822], ["Mo", "1c", 0.5, 0.5, 0], ["Mo", "2h", 0.5, 0.5, 0.2548], ["Mn", "1d", 0.5, 0.5, 0.5]], "relaxed_in": "r²SCAN", "starting_structure": "a calculated one from the Alexandria database"}, "ground_state": {"method": "r²SCAN", "program": "our DFT code", "energy_above_hull_meV_per_atom": 34, "magnetic_order": "none"}, "notes_on_the_results": {"notes": ["Within 1.5 eV of the Fermi level the density of states, per eV and atom and averaged over about 0.1 eV, is highest (1.84) at −0.90 eV. It stays above half of that from −2.43 to −0.33 eV, which reaches beyond those 1.5 eV. Within 1.5 eV of the Fermi level it is lowest (0.32) at +0.80 eV."]}, "run_times": {"this_property": ["Our DFT code, r²SCAN single point with density of states (8 atoms, 363 k-points, 2,646-point k-mesh for the density of states): 15 s on 16 vCPUs (AMD EPYC)."]}}